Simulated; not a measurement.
{"film": "amorphous Ga–Zn oxide (Ga:Zn = 1:1)", "defect": "none", "method": "Plane-wave PAW DFT in VASP 6.6.1, with the potentials In_d, Ga_d_GW, Zn, O and H, at 450 eV, in a periodic amorphous cell of about 72 metal atoms, made self-consistent at the one k-point (¼, ¼, ¼). Each run begins with a rough one in PBEsol, which in a charged cell gives a BRMIX warning, as it starts from neutral atoms. Every run is a single point at a structure that r²SCAN relaxed in our DFT code, in a cell that a learned potential had quenched. The O K edge is the absorption of X-rays by one O's 1s electron, in the dipole approximation, as the mean of three polarisations. The cell is made self-consistent, without spin, with a whole 1s electron or half of one taken from that O and from the cell, in the meta-GGA r²SCAN or LAK. With that density held, the empty levels are found at four special k-points. A line's energy is its level, plus the cost in total energy of the whole hole in the same functional, plus one constant for each method, which puts crystalline ZnO's highest peak at 537.6 eV, the median of seven published spectra, which span 1.1 eV. Lines are Gaussians, 1 eV wide at half height, and there are no vibrations or excitations of a second electron. Everything is for 528 to 548 eV. The edge is where the cross-section first reaches 0.25 Mb, the mean energy is weighted by it, and a peak is a maximum that stands out by 3% of the highest. An initial-state shift is the depth of r²SCAN's 1s level with no hole, less the mean in the perfect cell. The O were drawn at random. In, Ga and Zn count as bonded to O within 2.65, 2.35 and 2.5 Å, and to H within 2.45, 2.2 and 2.25, and H to O within 1.3.", "film's_making": "The film is modelled by 8 cubic, periodic and stoichiometric cells of 162 atoms, with no surface and no hydrogen of their own. A learned potential cooled each from a melt, at 10 K/ps from 1,900 to 700 K, at no pressure. r²SCAN relaxed the cells to zero pressure, though a cube keeps a shear stress of about 1 GPa, and aged them: it put a vacancy (neutral, and +2) or a proton at each O, or a hydride beside each metal atom, relaxed, undid that and relaxed again, and kept any form that was over 0.04 eV lower with no O–O or metal–metal bond. A wider search can still find lower ones. A sputtered or ALD film isn't made so, and its structure may differ.", "known_errors": "At three sites in r²SCAN with a whole hole, a 3×3×3 mesh in place of the four k-points changed the cross-section by 1% on average, and moved the edge and peaks by at most 0.1 eV, though a faint peak can come or go. No larger cell was tried, and no second code has repeated a spectrum.", "lab_check": "Six measured peaks of crystalline β-Ga₂O₃, In₂O₃ and Mg(OH)₂ were compared with our nearest ones. On the scale that we had fixed beforehand, from the highest peaks of ZnO and MgO, r²SCAN's with a whole hole were 1.0 eV off on average, or 30% of the peaks' spacing, which misses our bar of 15%. That matched different peaks of MgO, so after seeing the spectra we set the scale here on ZnO alone. On it the miss is 0.5 eV (15%) with a whole hole in either functional, which is no fresh test. Half a hole does as well on the oxides, but gives no separate first peak in the hydroxide. The heights weren't checked, and we found no measured spectrum of a film like these or of a defect.", "series": "O K edges: perfect cells of amorphous Ga–Zn oxide (Ga:Zn = 1:1)", "cell": {"name": "cell 3", "atoms": "Ga36 Zn36 O90", "side_Å": 12.71, "film's_density_g/cm³": 5.17}, "atoms": [{"O": "atom 102", "neighbours_(and_how_many_O_each_metal_has)": "Ga at 1.83 Å (4 O), Zn at 1.88 Å (3 O), Zn at 1.95 Å (4 O)", "initial-state_shift_in_r²SCAN_eV": -0.09, "cross-section_in_Mb_at_every_0.5_eV_from_528_eV": {"r²SCAN, whole hole": "0.00 0.00 0.00 0.00 0.00 0.00 0.01 0.04 0.15 0.42 0.70 0.88 0.89 0.81 0.86 0.95 0.95 0.87 0.81 0.79 0.80 0.71 0.61 0.57 0.53 0.49 0.47 0.47 0.42 0.39 0.40 0.44 0.44 0.42 0.40 0.39 0.39 0.37 0.36 0.35 0.35"}, "peaks_in_eV_(and_Mb)": {"r²SCAN, whole hole": "533.7 (0.91), 535.7 (0.96), 543.7 (0.45)", "r²SCAN, half a hole": "537.5 (1.05)", "LAK, whole hole": "533.6 (0.92), 535.5 (0.94), 543.6 (0.44)"}, "edge_eV": {"r²SCAN, whole hole": 532.22, "r²SCAN, half a hole": 532.16, "LAK, whole hole": 532.1}, "mean_energy_eV": {"r²SCAN, whole hole": 538.76, "r²SCAN, half a hole": 539.17, "LAK, whole hole": 538.65}}, {"O": "atom 136", "neighbours_(and_how_many_O_each_metal_has)": "Ga at 1.83 Å (4 O), Zn at 1.89 Å (4 O), Zn at 1.90 Å (4 O)", "initial-state_shift_in_r²SCAN_eV": -0.21, "cross-section_in_Mb_at_every_0.5_eV_from_528_eV": {"r²SCAN, whole hole": "0.00 0.00 0.00 0.00 0.00 0.00 0.01 0.05 0.15 0.33 0.52 0.61 0.68 0.85 1.04 1.12 1.12 1.02 0.86 0.82 0.83 0.77 0.72 0.61 0.45 0.38 0.41 0.45 0.48 0.48 0.44 0.40 0.35 0.31 0.29 0.29 0.29 0.31 0.33 0.35 0.38"}, "peaks_in_eV_(and_Mb)": {"r²SCAN, whole hole": "535.7 (1.13), 542.1 (0.48)", "r²SCAN, half a hole": "536.1 (1.18), 538.7 (1.09), 542.4 (0.63)", "LAK, whole hole": "535.7 (1.10), 542.0 (0.45)"}, "edge_eV": {"r²SCAN, whole hole": 532.3, "r²SCAN, half a hole": 532.17, "LAK, whole hole": 532.22}, "mean_energy_eV": {"r²SCAN, whole hole": 538.63, "r²SCAN, half a hole": 539.05, "LAK, whole hole": 538.56}}, {"O": "atom 141", "neighbours_(and_how_many_O_each_metal_has)": "Ga at 1.79 Å (4 O), Ga at 1.81 Å (5 O), Zn at 2.03 Å (4 O)", "initial-state_shift_in_r²SCAN_eV": -0.81, "cross-section_in_Mb_at_every_0.5_eV_from_528_eV": {"r²SCAN, whole hole": "0.00 0.00 0.00 0.00 0.00 0.01 0.02 0.06 0.13 0.24 0.41 0.58 0.66 0.68 0.69 0.77 0.91 0.98 1.00 1.07 1.07 0.87 0.70 0.61 0.54 0.49 0.48 0.53 0.58 0.58 0.53 0.47 0.46 0.45 0.45 0.40 0.37 0.37 0.36 0.34 0.32"}, "peaks_in_eV_(and_Mb)": {"r²SCAN, whole hole": "537.7 (1.10), 542.2 (0.59)", "r²SCAN, half a hole": "537.7 (1.18), 542.2 (0.78)", "LAK, whole hole": "537.6 (1.02), 542.2 (0.58)"}, "edge_eV": {"r²SCAN, whole hole": 532.54, "r²SCAN, half a hole": 532.56, "LAK, whole hole": 532.46}, "mean_energy_eV": {"r²SCAN, whole hole": 539.2, "r²SCAN, half a hole": 539.66, "LAK, whole hole": 539.15}}, {"O": "atom 129", "neighbours_(and_how_many_O_each_metal_has)": "Ga at 1.81 Å (5 O), Ga at 1.84 Å (4 O), Zn at 2.06 Å (4 O)", "initial-state_shift_in_r²SCAN_eV": -0.57, "cross-section_in_Mb_at_every_0.5_eV_from_528_eV": {"r²SCAN, whole hole": "0.00 0.00 0.00 0.00 0.00 0.00 0.02 0.07 0.15 0.27 0.44 0.63 0.77 0.89 0.89 0.81 0.81 0.86 0.96 1.20 1.23 0.90 0.68 0.62 0.55 0.53 0.54 0.50 0.42 0.33 0.27 0.27 0.27 0.32 0.38 0.38 0.38 0.42 0.41 0.37 0.35"}, "peaks_in_eV_(and_Mb)": {"r²SCAN, whole hole": "534.7 (0.92), 537.8 (1.27), 546.6 (0.43)", "r²SCAN, half a hole": "537.7 (1.40), 546.2 (0.50)", "LAK, whole hole": "534.7 (0.92), 537.7 (1.20), 546.5 (0.41)"}, "edge_eV": {"r²SCAN, whole hole": 532.42, "r²SCAN, half a hole": 532.48, "LAK, whole hole": 532.4}, "mean_energy_eV": {"r²SCAN, whole hole": 538.82, "r²SCAN, half a hole": 539.28, "LAK, whole hole": 538.78}}, {"O": "atom 122", "neighbours_(and_how_many_O_each_metal_has)": "Ga at 1.82 Å (4 O), Ga at 1.83 Å (4 O), Zn at 1.96 Å (4 O)", "initial-state_shift_in_r²SCAN_eV": -0.04, "cross-section_in_Mb_at_every_0.5_eV_from_528_eV": {"r²SCAN, whole hole": "0.00 0.00 0.00 0.00 0.00 0.00 0.01 0.03 0.08 0.16 0.30 0.48 0.69 0.90 1.02 1.05 1.16 1.23 1.11 0.99 0.97 0.97 0.82 0.60 0.53 0.55 0.51 0.43 0.40 0.39 0.40 0.38 0.33 0.28 0.27 0.28 0.29 0.29 0.30 0.31 0.31"}, "peaks_in_eV_(and_Mb)": {"r²SCAN, whole hole": "536.4 (1.24)", "r²SCAN, half a hole": "536.5 (1.24), 538.4 (1.40)", "LAK, whole hole": "536.3 (1.23), 538.4 (0.95)"}, "edge_eV": {"r²SCAN, whole hole": 532.85, "r²SCAN, half a hole": 532.99, "LAK, whole hole": 532.81}, "mean_energy_eV": {"r²SCAN, whole hole": 538.67, "r²SCAN, half a hole": 539.2, "LAK, whole hole": 538.62}}, {"O": "atom 110", "neighbours_(and_how_many_O_each_metal_has)": "Ga at 1.92 Å (4 O), Ga at 1.92 Å (4 O), Zn at 2.04 Å (5 O), Zn at 2.08 Å (4 O)", "initial-state_shift_in_r²SCAN_eV": 0.51, "cross-section_in_Mb_at_every_0.5_eV_from_528_eV": {"r²SCAN, whole hole": "0.00 0.00 0.00 0.00 0.00 0.00 0.00 0.00 0.01 0.06 0.17 0.40 0.78 1.14 1.24 1.15 1.05 1.00 1.12 1.36 1.31 1.07 0.90 0.71 0.54 0.42 0.36 0.34 0.33 0.31 0.30 0.26 0.25 0.27 0.30 0.32 0.31 0.30 0.32 0.34 0.33"}, "peaks_in_eV_(and_Mb)": {"r²SCAN, whole hole": "534.9 (1.24), 537.7 (1.40)", "r²SCAN, half a hole": "537.9 (1.71)", "LAK, whole hole": "534.8 (1.16), 537.6 (1.33)"}, "edge_eV": {"r²SCAN, whole hole": 533.22, "r²SCAN, half a hole": 533.23, "LAK, whole hole": 533.16}, "mean_energy_eV": {"r²SCAN, whole hole": 538.58, "r²SCAN, half a hole": 539.04, "LAK, whole hole": 538.56}}, {"O": "atom 89", "neighbours_(and_how_many_O_each_metal_has)": "Ga at 1.83 Å (4 O), Zn at 1.97 Å (4 O), Zn at 2.07 Å (4 O), Zn at 2.31 Å (4 O)", "initial-state_shift_in_r²SCAN_eV": -0.08, "cross-section_in_Mb_at_every_0.5_eV_from_528_eV": {"r²SCAN, whole hole": "0.00 0.00 0.00 0.00 0.00 0.00 0.02 0.06 0.17 0.34 0.53 0.76 0.85 0.79 0.78 0.87 1.04 1.15 1.22 1.29 1.25 1.00 0.70 0.51 0.41 0.36 0.33 0.31 0.33 0.34 0.34 0.35 0.33 0.27 0.27 0.30 0.31 0.34 0.33 0.32 0.35"}, "peaks_in_eV_(and_Mb)": {"r²SCAN, whole hole": "533.9 (0.85), 537.6 (1.30), 543.5 (0.35)", "r²SCAN, half a hole": "538.0 (1.71)", "LAK, whole hole": "533.9 (0.78), 537.5 (1.24)"}, "edge_eV": {"r²SCAN, whole hole": 532.25, "r²SCAN, half a hole": 532.3, "LAK, whole hole": 532.2}, "mean_energy_eV": {"r²SCAN, whole hole": 538.4, "r²SCAN, half a hole": 538.83, "LAK, whole hole": 538.39}}, {"O": "atom 72", "neighbours_(and_how_many_O_each_metal_has)": "Ga at 1.83 Å (4 O), Ga at 1.85 Å (4 O), Zn at 2.05 Å (4 O)", "initial-state_shift_in_r²SCAN_eV": -0.14, "cross-section_in_Mb_at_every_0.5_eV_from_528_eV": {"r²SCAN, whole hole": "0.00 0.00 0.00 0.00 0.00 0.00 0.01 0.03 0.08 0.19 0.36 0.58 0.80 1.01 1.12 1.10 1.08 1.06 0.96 0.91 0.92 0.85 0.79 0.76 0.62 0.46 0.40 0.39 0.39 0.35 0.34 0.36 0.35 0.34 0.33 0.31 0.29 0.33 0.37 0.39 0.38"}, "peaks_in_eV_(and_Mb)": {"r²SCAN, whole hole": "535.1 (1.13)", "r²SCAN, half a hole": "536.1 (1.10), 538.0 (1.23)", "LAK, whole hole": "535.2 (1.09)"}, "edge_eV": {"r²SCAN, whole hole": 532.69, "r²SCAN, half a hole": 532.81, "LAK, whole hole": 532.63}, "mean_energy_eV": {"r²SCAN, whole hole": 538.69, "r²SCAN, half a hole": 539.18, "LAK, whole hole": 538.68}}], "mean_spectrum_of_those_atoms": {"cross-section_in_Mb_at_every_0.5_eV_from_528_eV": {"r²SCAN, whole hole": "0.00 0.00 0.00 0.00 0.00 0.00 0.01 0.04 0.11 0.25 0.43 0.61 0.76 0.88 0.95 0.98 1.01 1.02 1.01 1.05 1.05 0.89 0.74 0.62 0.52 0.46 0.44 0.43 0.42 0.40 0.38 0.37 0.35 0.33 0.34 0.33 0.33 0.34 0.35 0.34 0.35", "r²SCAN, half a hole": "0.00 0.00 0.00 0.00 0.00 0.01 0.03 0.07 0.14 0.24 0.36 0.48 0.60 0.73 0.81 0.89 0.99 1.06 1.11 1.25 1.32 1.23 1.08 0.90 0.74 0.65 0.61 0.59 0.56 0.53 0.50 0.46 0.42 0.41 0.40 0.40 0.40 0.40 0.40 0.40 0.39", "LAK, whole hole": "0.00 0.00 0.00 0.00 0.00 0.00 0.02 0.05 0.13 0.27 0.45 0.62 0.75 0.86 0.92 0.97 1.01 1.00 0.98 1.02 0.98 0.83 0.70 0.60 0.51 0.46 0.43 0.42 0.41 0.38 0.37 0.36 0.34 0.32 0.33 0.32 0.32 0.33 0.33 0.34 0.34"}, "peaks_in_eV_(and_Mb)": {"r²SCAN, whole hole": "537.7 (1.07)", "r²SCAN, half a hole": "537.9 (1.32)", "LAK, whole hole": "537.6 (1.02)"}, "edge_eV": {"r²SCAN, whole hole": 532.5, "r²SCAN, half a hole": 532.55, "LAK, whole hole": 532.43}, "mean_energy_eV": {"r²SCAN, whole hole": 538.72, "r²SCAN, half a hole": 539.18, "LAK, whole hole": 538.68}}, "run_times": ["r²SCAN ground state, with core levels and field gradients, in VASP (162 atoms): 385 s on 16 vCPUs (Intel Xeon).", "r²SCAN single point with a core hole, and its absorption at that density, in VASP, 8 runs (162 atoms): 1,089 to 1,933 s each on 16 vCPUs (AMD EPYC).", "r²SCAN single point with half a core hole, and its absorption at that density, in VASP, 8 runs (162 atoms): 1,364 to 2,608 s each on 16 vCPUs (AMD EPYC, Intel Xeon).", "LAK single point with a core hole, and its absorption at that density, in VASP, 8 runs (162 atoms): 1,132 to 2,359 s each on 16 vCPUs (AMD EPYC, Intel Xeon).", "LAK ground state, with core levels and field gradients, in VASP (162 atoms): 584 s on 16 vCPUs (Intel Xeon)."]}